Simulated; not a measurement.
{"formula": "Gd3Co2Ge3", "space_group": "Cmcm", "property": "Bader charges", "method": {"name": "r²SCAN, with Bader's analysis of the density", "program": "our DFT code", "known_error": "In our tests on over 100 crystals, our DFT code's and VASP's mean charges of an element differed by 0.01 e in the median, and by about 0.3 e at most, in perchlorates, where our DFT code's match a calculation with all the electrons."}, "notes": ["Sites are numbered by element in the order of the structure's list, and are given only where an element's atoms differ by 0.05 e or more.", "A Bader charge is not an oxidation state: in a salt it's usually smaller, and in an alloy it also counts how the atoms share the space.", "Our own script averages the atoms' charges, and gives any maximum of the density on a bond between two like atoms of a non-metal or metalloid to those atoms.", "Electrons between the atoms, as in an electride, count as an atom's unless the density has a maximum there.", "The remaining notes are on the crystal's structure and ground state.", "r²SCAN puts the magnetic metals Cr, Fe and Co too low in energy beside many of their compounds, so one that has been made can seem unstable, most of all where that element is among its competing phases.", "r²SCAN can give a metal moments that are too large, or that the real one lacks, and can choose the wrong order."], "values": {"mean_charges_e": {"Gd": 1.44, "Co": -0.44, "Ge": -1.15}, "charges_of_unlike_sites_e": {"Ge1": -1.61, "Ge2": -0.91}, "mean_basin_volumes_Å3": {"Gd": 18.4, "Co": 16.4, "Ge": 23.1}}, "structure": {"cell": {"a": 4.226, "b": 10.533, "c": 14.123}, "sites": [["Gd", "4c", 0, 0.1336, 0.25], ["Gd", "8f", 0, 0.4159, 0.1111], ["Co", "8f", 0, 0.2904, 0.586], ["Ge", "4c", 0, 0.8307, 0.25], ["Ge", "8f", 0, 0.12, 0.0405]], "relaxed_in": "r²SCAN", "starting_structure": "a calculated one from the Open Quantum Materials Database"}, "ground_state": {"method": "r²SCAN", "program": "our DFT code", "energy_above_hull_meV_per_atom": 17, "magnetic_order": "ferrimagnetic"}, "run_times": {"this_property": ["Our DFT code, r²SCAN single point with Bader charges (16 atoms, 288 k-points, spin-polarised): 1.7 min on 16 vCPUs (AMD EPYC)."]}}